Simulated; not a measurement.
{"formula": "CsSmSe2", "space_group": "R-3m", "property": "refractive index and optical absorption", "method": {"name": "r²SCAN+rVV10 by independent particles, moved to HSE06's gap, without excitons, local fields, phonons or spin–orbit coupling", "program": "our DFT code", "known_error": "We have no test with 4f electrons held in the core, and in our tests on 54 other crystals with direct gaps over 1.2 eV, it missed the refractive index measured below the gap by 3% on average."}, "notes": ["The 4f electrons of Sm are held in the core, so every transition from or to them is missing, and the real crystal can absorb light below these onsets.", "The onsets share the error of HSE06's gap. In our tests on six semiconductors with 4f electrons in the core, HSE06's gap was narrower than the measured one, mostly an edge of absorption, by 0.35 eV on average and by up to 0.6.", "Coordinates of k are in the reciprocal axes of the conventional cell.", "The remaining notes are on the crystal's structure and ground state.", "Sm is calculated as trivalent, with its 4f electrons held in the core, so their moment and levels are left out. Its PAW file is pslibrary's, regenerated with an added f projector that was set by agreement with VASP.", "Sm's empty 4f level may really lie below the conduction band, and narrow the gap.", "The gap in r²SCAN+rVV10 is usually too narrow, unless a real 4f level lies inside it."], "structure": {"cell": {"a": 4.29, "c": 25.001}, "sites": [["Cs", "3a", 0, 0, 0], ["Sm", "3b", 0, 0, 0.5], ["Se", "6c", 0, 0, 0.23]], "relaxed_in": "r²SCAN+rVV10", "starting_structure": "a calculated one, made by putting other elements into a structure from the Materials Project or the Crystallography Open Database and relaxing it with the learned potential PET-OMat"}, "values": {"refractive_index_at_long_wavelengths": 2.29, "electronic_permittivity": 5.22, "refractive_index_at_589_nm": 2.44, "refractive_index_at_589_nm_by_polarisation": {"across c": 2.48, "along c": 2.36}, "birefringence_at_long_wavelengths": 0.084, "birefringence_at_589_nm": 0.12, "abbe_number": 10, "onset_of_direct_absorption_at_1_per_μm_eV": 3.22, "onset_above_band_gap_eV": 0.66, "onset_of_direct_absorption_at_10_per_μm_eV": 3.3, "direct_absorption_at_589_nm_per_μm": 0, "efficiency_of_an_ideal_solar_cell_0.5_μm_thick_by_direct_absorption_percent": 2.1}, "ground_state": {"method": "r²SCAN+rVV10", "program": "our DFT code", "energy_above_hull_meV_per_atom": 0, "magnetic_order_without_4f_moments": "none"}, "notes_on_the_results": {"notes": ["Every transition is moved up by 0.55 eV, which makes the least direct gap 3.22 eV, as in HSE06. The band gap in HSE06 is 2.55 eV, and without phonons nothing is absorbed between the two.", "The transition across r²SCAN+rVV10's least direct gap, at the zone-boundary point k = (0, 0.5, 1), is allowed: its Kane energy 2|p|²/m is 2.91 eV, as a mean over polarisations (3.0 across c and 2.7 along c). That is summed over the 2 transitions within about 0.03 eV of the lowest.", "Up to 10 eV, the mean ε₂, smoothed by 0.1 eV, has peaks of 7.2 at 4.0 eV and 9.5 at 7.0 eV.", "Sunlight (AM1.5G) offers 5.6 mA/cm² above the band gap of 2.55 eV, of which a film 500 nm thick on a mirror, with no reflection at its front, absorbs 1.0 by direct transitions. With only the radiative loss of a perfect absorber with that gap, a film's efficiency would be 2.1%. With so indirect a gap a real film also absorbs with a phonon's help, as silicon does, and could be far more efficient."]}, "run_times": {"this_property": ["Our DFT code, HSE06 single point with band energies (4 atoms, 81 k-points, bands at 3 k-points): 28 s on 16 vCPUs (Intel Xeon 6975P-C).", "Our DFT code, r²SCAN+rVV10 single point with independent-particle optics (4 atoms, 196 k-points, 55 bands, k·p interpolation between the k-points): 42 s on 4 vCPUs (Intel Xeon).", "Our DFT code, r²SCAN+rVV10 single point with independent-particle optics (4 atoms, 196 k-points, 1 k-point for the optics, 16 empty bands): 22 s on 4 vCPUs (Intel Xeon).", "Together these used 12 vCPU-minutes."]}}